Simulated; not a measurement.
{"series": "RhH(PF3)* → RhH* + PF3*, on the clean faces of conductors", "what_changes": "the face", "about": "These values are gathered from the members' own records, and the series may have further members that aren't given here. A pair of members is compared in the methods that have both. The methods disagree on it if two put it in opposite orders, each by more than any stated margin, and it's otherwise too close to tell if one is within that margin. Signs are counted likewise. A percentage is null where the mean size is within the margin. Agreement between methods doesn't show that they're right.", "quantities": [{"quantity": "the reaction's energy, in eV", "methods_and_checks": ["Plane-wave PAW DFT. rev-vdW-DF2 made the structures and vibrations, from starts that learned potentials proposed, and r²SCAN+rVV10, optB88-vdW and RPBE are single points on those structures. optB88-vdW is close kin to rev-vdW-DF2, so their agreement shows little, and RPBE has no dispersion, so it binds large fragments too weakly. A star marks what is adsorbed. Each fragment is alone in its cell on a clean face, where a film that grows is crowded and rough. Energies are electronic, with no zero-point energy unless they say so. Against 9 binding energies of H, O and small molecules on Ru, Rh and Ir, derived from measurements, the mean absolute error was 0.33 eV (29% of the mean size) in rev-vdW-DF2, 0.49 (43%) in r²SCAN+rVV10, 0.33 (29%) in optB88-vdW and 0.29 (25%) in RPBE. In rev-vdW-DF2, all of them were too strong. RPBE's error is mostly that of NH₃ and two alkanes, which it binds too weakly or not at all. In rev-vdW-DF2, 7 differences between them of over 0.2 eV (0.61 on average) were 25% off, and 100% had the right sign. So rev-vdW-DF2 missed our pass mark (0.2 eV and 25%, with differences under 50% off and 85% right in sign). Trends between faces are barely tested. No measured case had a halogen, a precursor or a large ligand, or was on Mo or a compound. In all 26 whole reactions that were checked against tabulated enthalpies (of metal halides, carbonyls and RuO₄), all four methods put the way from the gaseous precursor to the film too far uphill, by a mean 1.6 to 1.9 eV a molecule (47% to 57% of the mean size). Their spread doesn't show this error, and how it's shared among the steps is unknown."], "members": [{"member": "MnP-type RhSi(011)", "rev-vdW-DF2": 0.69, "r²SCAN+rVV10": 0.76, "optB88-vdW": 0.7, "RPBE": 0.82}, {"member": "Rh(111)", "note": "RhH(PF3)* has a ligand that touches its Rh only by another atom than the usual P, which is 3.36 Å away.", "rev-vdW-DF2": 0.07, "r²SCAN+rVV10": 0.14, "optB88-vdW": 0.07, "RPBE": -0.06}, {"member": "RhAl(110)", "rev-vdW-DF2": 0.29, "r²SCAN+rVV10": 0.27, "optB88-vdW": 0.31, "RPBE": 0.28}], "agreement": {"margin": 0.05, "all methods but RPBE": {"on_each_member's_sign": {"agree": 3, "disagree": 0}, "on_each_pair's_order": {"agree": 3, "disagree": 0}}, "all methods": {"on_each_member's_sign": {"agree": 2, "disagree": 1}, "on_each_pair's_order": {"agree": 3, "disagree": 0}}, "r²SCAN+rVV10 against rev-vdW-DF2": {"on_each_member's_sign": {"agree": 3, "disagree": 0}, "on_each_pair's_order": {"agree": 3, "disagree": 0}, "mean_difference": 0.04, "mean_absolute_difference_as_percent_of_the_mean_size": 15.2, "mean_absolute_difference_in_changes_between_members_as_percent_of_their_mean_size": 14.5}, "optB88-vdW against rev-vdW-DF2": {"on_each_member's_sign": {"agree": 3, "disagree": 0}, "on_each_pair's_order": {"agree": 3, "disagree": 0}, "mean_difference": 0.01, "mean_absolute_difference_as_percent_of_the_mean_size": 2.9, "mean_absolute_difference_in_changes_between_members_as_percent_of_their_mean_size": 3.2}, "RPBE against rev-vdW-DF2": {"on_each_member's_sign": {"agree": 2, "disagree": 1}, "on_each_pair's_order": {"agree": 3, "disagree": 0}, "mean_difference": -0.00333, "mean_absolute_difference_as_percent_of_the_mean_size": 25.7, "mean_absolute_difference_in_changes_between_members_as_percent_of_their_mean_size": 41.9}}}, {"quantity": "the barrier, as the rise from the reactants to the highest of them, the top and the products, in eV", "methods_and_checks": ["Plane-wave PAW DFT. rev-vdW-DF2 made the structures and vibrations, from starts that learned potentials proposed, and r²SCAN+rVV10, optB88-vdW and RPBE are single points on those structures. optB88-vdW is close kin to rev-vdW-DF2, so their agreement shows little, and RPBE has no dispersion, so it binds large fragments too weakly. A star marks what is adsorbed. Each fragment is alone in its cell on a clean face, where a film that grows is crowded and rough. Energies are electronic, with no zero-point energy unless they say so. Against 15 barriers of small molecules on Ru, Rh, Ir and NiAl, derived from measurements (three are those of functionals that match molecular beams, one of them RPBE), the mean absolute error was 0.41 eV (46% of the mean size) in rev-vdW-DF2, 0.50 (55%) in r²SCAN+rVV10, 0.35 (39%) in optB88-vdW and 0.16 (18%) in RPBE. On average rev-vdW-DF2 put the 7 from the gas 0.56 eV (77%) too low, the 5 splittings on the surface 0.29 eV (31%) too low and the 3 recombinations 0.28 eV (22%) too high. In rev-vdW-DF2, 29 differences between them of over 0.2 eV (0.87 on average) were 58% off, and 86% had the right sign. So rev-vdW-DF2 missed our pass mark (0.2 eV and 25%, with differences under 50% off and 85% right in sign). RPBE met it. Trends between faces are barely tested. No measured case had a halogen, a precursor or a large ligand, or was on Mo or a silicide. In all 26 whole reactions that were checked against tabulated enthalpies (of metal halides, carbonyls and RuO₄), all four methods put the way from the gaseous precursor to the film too far uphill, by a mean 1.6 to 1.9 eV a molecule (47% to 57% of the mean size). Their spread doesn't show this error, and how it's shared among the steps is unknown."], "members": [{"member": "MnP-type RhSi(011)", "rev-vdW-DF2": 1.48, "r²SCAN+rVV10": 1.61, "optB88-vdW": 1.49, "RPBE": 1.71}, {"member": "Rh(111)", "note": "The Rh–F distance is already 2.51 Å in the minimum before this saddle, which is past what counts as a bond. RhH(PF3)* has a ligand that touches its Rh only by another atom than the usual P, which is 3.36 Å away.", "rev-vdW-DF2": 0.18, "r²SCAN+rVV10": 0.23, "optB88-vdW": 0.2, "RPBE": 0.15}, {"member": "RhAl(110)", "note": "The Rh–F distance is already 2.52 Å in the minimum before this saddle, which is past what counts as a bond. ", "rev-vdW-DF2": 0.96, "r²SCAN+rVV10": 0.98, "optB88-vdW": 0.97, "RPBE": 0.98}], "agreement": {"margin": 0.05, "all methods but RPBE": {"on_each_member's_sign": {"agree": 3, "disagree": 0}, "on_each_pair's_order": {"agree": 3, "disagree": 0}}, "all methods": {"on_each_member's_sign": {"agree": 3, "disagree": 0}, "on_each_pair's_order": {"agree": 3, "disagree": 0}}, "r²SCAN+rVV10 against rev-vdW-DF2": {"on_each_member's_sign": {"agree": 3, "disagree": 0}, "on_each_pair's_order": {"agree": 3, "disagree": 0}, "mean_difference": 0.0667, "mean_absolute_difference_as_percent_of_the_mean_size": 7.6, "mean_absolute_difference_in_changes_between_members_as_percent_of_their_mean_size": 8.5}, "optB88-vdW against rev-vdW-DF2": {"on_each_member's_sign": {"agree": 3, "disagree": 0}, "on_each_pair's_order": {"agree": 3, "disagree": 0}, "mean_difference": 0.0133, "mean_absolute_difference_as_percent_of_the_mean_size": 1.5, "mean_absolute_difference_in_changes_between_members_as_percent_of_their_mean_size": 0.8}, "RPBE against rev-vdW-DF2": {"on_each_member's_sign": {"agree": 3, "disagree": 0}, "on_each_pair's_order": {"agree": 3, "disagree": 0}, "mean_difference": 0.0733, "mean_absolute_difference_as_percent_of_the_mean_size": 10.7, "mean_absolute_difference_in_changes_between_members_as_percent_of_their_mean_size": 20.0}}}]}